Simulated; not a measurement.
{"formula": "ScNi2Cu", "space_group": "P4/mmm", "property": "plasma frequency and Fermi velocity", "method": {"name": "r²SCAN", "program": "The DFT code and BoltzTraP2 26.3.1", "known_error": "In our tests on 28 metals, its plasma frequencies missed the measured ones by 13% in the median and were mostly too high, most of all in the magnets Fe and FeSn, at 1.7 and 2.6 times the measured."}, "notes": ["BoltzTraP2 interpolated the bands from 343 irreducible k-points. The sums over the Fermi surface are at 300 K, without spin–orbit coupling. The plasma frequency is Drude's, unscreened. All electrons are taken to have one mean free path λ, which isn't calculated. Correlations that make electrons heavier are left out."], "structure": {"cell": {"a": 3.796, "c": 3.537}, "sites": [["Sc", "1a", 0, 0, 0], ["Ni", "2e", 0, 0.5, 0.5], ["Cu", "1c", 0.5, 0.5, 0]], "relaxed_in": "r²SCAN", "starting_structure": "a calculated one from the Alexandria database"}, "values": {"plasma_frequency_eV": 2.81, "rms_fermi_velocity_1e5_m_per_s": 3.44, "resistivity_times_mean_free_path_1e-16_ohm_m2": 32.1, "lowest_plasma_frequency_eV": 2.75, "highest_plasma_frequency_eV": 2.84, "resistivity_times_mean_free_path_along_best_axis_1e-16_ohm_m2": 27.0, "resistivity_times_mean_free_path_along_worst_axis_1e-16_ohm_m2": 35.4}, "ground_state": {"method": "r²SCAN", "program": "dft", "energy_above_hull_meV_per_atom": 50, "magnetic_order": "none"}, "notes_on_the_results": {"notes": ["The plasma frequency is 2.84 eV in the ab plane and 2.75 along c, with a root mean square of 2.81. On their own k-mesh, these sums have 0.33 states per eV and atom at the Fermi level.", "The resistivity times λ is 35.4 × 10⁻¹⁶ Ω m² in the ab plane and 27.0 along c, with a harmonic mean of 32.1."]}, "run_times": {"this_property": ["r²SCAN single point with band energies, 3 runs (4 atoms, 864 k-points): from 8 s (bands at 140 k-points) to 12 s (bands at 320 k-points) on 4 vCPUs (AMD EPYC), summing to 30 s.", "BoltzTraP2, band interpolation and Boltzmann transport, 2 runs (4 atoms, 3 bands): 8 s (140 irreducible k-points) and 9 s (343 irreducible k-points) on 4 vCPUs (AMD EPYC).", "Together these used 3.1 vCPU-minutes."]}}